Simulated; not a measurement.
{"formula": "C10H22Br2N4O2", "space_group": "P-1", "property": "electric field gradients and quadrupole couplings", "method": {"name": "r²SCAN+rVV10", "program": "dft", "known_error": "In our tests on 74 crystals, 83 quadrupole couplings of various elements lay typically 10% from the measured ones, and within 25% four times in five, though small ones can be far off."}, "notes": ["The gradients are for atoms at rest. Vzz is the tensor's principal value of largest size. A coupling is the size of eQVzz/h, for the isotope's tabulated quadrupole moment Q (Stone, IAEA, INDC(NDS)-0833, 2021). A site's number counts its element's sites in the structure's order.", "Our tests had no ²H, and no ¹⁴N in a molecule. Where water or a CH₃, NH₃ or NH₄ group turns, a measured coupling is an average, and can be far smaller.", "The remaining notes are on the crystal's structure and ground state.", "In a crystal of molecules, the gap in r²SCAN+rVV10 was typically 35 to 45% narrower than by G₀W₀ in our tests."], "caution": "Some of these results are doubtful; see the notes after them.", "values": {"sites": {"C1": {"Vzz_1e21_V_per_m2": 3.91, "asymmetry": 0.31}, "C2": {"Vzz_1e21_V_per_m2": 1.05, "asymmetry": 0.86}, "C3": {"Vzz_1e21_V_per_m2": 3.72, "asymmetry": 0.44}, "C4": {"Vzz_1e21_V_per_m2": 3.63, "asymmetry": 0.28}, "C5": {"Vzz_1e21_V_per_m2": 2.97, "asymmetry": 0.56}, "H1": {"Vzz_1e21_V_per_m2": 2.66, "asymmetry": 0.07, "isotope": "2H", "quadrupole_coupling_size_MHz": 0.184, "highest_NQR_line_MHz": 0.141}, "H2": {"Vzz_1e21_V_per_m2": 2.62, "asymmetry": 0.1, "isotope": "2H", "quadrupole_coupling_size_MHz": 0.181, "highest_NQR_line_MHz": 0.141}, "H3": {"Vzz_1e21_V_per_m2": 2.24, "asymmetry": 0.04, "isotope": "2H", "quadrupole_coupling_size_MHz": 0.155, "highest_NQR_line_MHz": 0.118}, "H4": {"Vzz_1e21_V_per_m2": 2.62, "asymmetry": 0.03, "isotope": "2H", "quadrupole_coupling_size_MHz": 0.181, "highest_NQR_line_MHz": 0.137}, "H5": {"Vzz_1e21_V_per_m2": 2.76, "asymmetry": 0.1, "isotope": "2H", "quadrupole_coupling_size_MHz": 0.191, "highest_NQR_line_MHz": 0.148}, "H6": {"Vzz_1e21_V_per_m2": 2.63, "asymmetry": 0.05, "isotope": "2H", "quadrupole_coupling_size_MHz": 0.182, "highest_NQR_line_MHz": 0.139}, "H7": {"Vzz_1e21_V_per_m2": 2.59, "asymmetry": 0.08, "isotope": "2H", "quadrupole_coupling_size_MHz": 0.179, "highest_NQR_line_MHz": 0.138}, "H8": {"Vzz_1e21_V_per_m2": 2.71, "asymmetry": 0.04, "isotope": "2H", "quadrupole_coupling_size_MHz": 0.187, "highest_NQR_line_MHz": 0.143}, "H9": {"Vzz_1e21_V_per_m2": 3.28, "asymmetry": 0.21, "isotope": "2H", "quadrupole_coupling_size_MHz": 0.227, "highest_NQR_line_MHz": 0.182}, "H10": {"Vzz_1e21_V_per_m2": 2.7, "asymmetry": 0.07, "isotope": "2H", "quadrupole_coupling_size_MHz": 0.186, "highest_NQR_line_MHz": 0.143}, "H11": {"Vzz_1e21_V_per_m2": 2.63, "asymmetry": 0.06, "isotope": "2H", "quadrupole_coupling_size_MHz": 0.182, "highest_NQR_line_MHz": 0.139}, "O": {"Vzz_1e21_V_per_m2": -14.2, "asymmetry": 0.42, "isotope": "17O", "quadrupole_coupling_size_MHz": 8.8, "highest_NQR_line_MHz": 2.56}, "N1": {"Vzz_1e21_V_per_m2": 2.41, "asymmetry": 0.93, "isotope": "14N", "quadrupole_coupling_size_MHz": 1.19, "highest_NQR_line_MHz": 1.17}, "N2": {"Vzz_1e21_V_per_m2": -7.18, "asymmetry": 0.32, "isotope": "14N", "quadrupole_coupling_size_MHz": 3.55, "highest_NQR_line_MHz": 2.94}, "Br": {"Vzz_1e21_V_per_m2": 6.07, "asymmetry": 0.61, "Vzz_axis": "at 13° to the line to its nearest atom, an H", "isotope": "79Br", "quadrupole_coupling_size_MHz": 45.3, "highest_NQR_line_MHz": 24.0}}}, "structure": {"cell": {"a": 5.119, "b": 8.01, "c": 9.551, "alpha": 108.41, "beta": 103.66, "gamma": 98.34}, "sites": [["C", "2i", 0.0424, 0.1527, 0.336], ["C", "2i", 0.1655, 0.0221, 0.7005], ["C", "2i", 0.2468, 0.1416, 0.8688], ["C", "2i", 0.3215, 0.7144, 0.788], ["C", "2i", 0.3966, 0.6307, 0.9097], ["H", "2i", 0.0224, 0.8216, 0.8804], ["H", "2i", 0.0685, 0.2466, 0.4521], ["H", "2i", 0.0969, 0.3749, 0.2687], ["H", "2i", 0.0629, 0.0985, 0.6365], ["H", "2i", 0.2436, 0.1279, 0.3298], ["H", "2i", 0.2189, 0.5281, 0.8982], ["H", "2i", 0.3161, 0.6222, 0.6746], ["H", "2i", 0.3452, 0.9982, 0.6614], ["H", "2i", 0.3668, 0.7633, 0.136], ["H", "2i", 0.4727, 0.841, 0.8193], ["H", "2i", 0.4394, 0.4372, 0.113], ["O", "2i", 0.0752, 0.1483, 0.9419], ["N", "2i", 0.0421, 0.7526, 0.7733], ["N", "2i", 0.49, 0.7627, 0.0665], ["Br", "2i", 0.2895, 0.665, 0.3601]], "relaxed_in": "r²SCAN+rVV10", "starting_structure": "a measured one from the Crystallography Open Database"}, "ground_state": {"method": "r²SCAN+rVV10", "program": "dft", "energy_above_hull_meV_per_atom": 116, "magnetic_order": "none"}, "notes_on_the_results": {"notes": ["By Löwdin's projections, Br's p orbital along the axis of Vzz holds 1.86 electrons, and the two across it 1.93 each on average. These counts move charge from anions to cations, so they compare only between sites with like neighbours, and to about 0.03 electron. In our tests an imbalance of under 0.2 electron followed the gradient poorly.", "Where the asymmetry is near 1, Vzz's sign and axis say little."]}, "run_times": {"this_property": ["r²SCAN+rVV10 single point with electric field gradients (40 atoms, 128 k-points): 15 s on 16 vCPUs (AMD EPYC).", "r²SCAN+rVV10 single point (40 atoms, 128 k-points): 21 s on 16 vCPUs (AMD EPYC).", "Together these used 9.6 vCPU-minutes."]}}